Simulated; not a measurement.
{"formula": "Sc4Sb2N", "space_group": "I4/mmm", "property": "relaxed structure and formation energy", "method": {"name": "r²SCAN", "program": "dft", "known_error": "On compounds other than oxides and halides in our tests, it missed measured formation enthalpies by 0.06 eV per atom and volumes by 1.6% on average. Its competing phases and elements may have used any of our builds. Put on one zero, their energies agreed within 0.13 meV per atom in nine of ten, but about one magnetic run in fifty ended in another state."}, "notes": ["A learned potential took the relaxation's first steps, and DFT finished it. No distortion of lower symmetry was looked for, except any that an order of spins or orbitals brings, so the crystal may be unstable against one.", "The values with spin–orbit coupling rest on a further run, with no atom moved and the spins started along c. All the others leave it out.", "The hull is built from a list of measured and predicted phases of these elements, in the same method. Most of those were relaxed by a learned potential and then loosely by DFT, which in a few left the potential's cell as it was.", "In our tests the cohesive energies of 22 transition metals missed by 0.4 eV per atom on average, and a compound carries its elements' errors in proportion.", "The states at the Fermi level are averaged over about 0.1 eV.", "A label such as Sc1 counts that element's sites, in the structure's order.", "The formation energy is relative to hcp Sc (ferromagnetic in r²SCAN, unlike the real metal; the moments lower that metal by about 40 meV per Sc atom), rhombohedral Sb and N₂ molecules.", "Our list of phases has no other structure of this formula, so none was compared."], "caution": "Some of these results are doubtful; see the notes after them.", "structure": {"cell": {"a": 4.334, "c": 14.985}, "sites": [["Sc", "4c", 0, 0.5, 0], ["Sc", "4e", 0, 0, 0.157], ["Sb", "4e", 0, 0, 0.3546], ["N", "2a", 0, 0, 0]], "relaxed_in": "r²SCAN", "before_relaxation": {"source": "a calculated one from the Alexandria database", "space_group": "I4/mmm", "cell": {"a": 4.347, "c": 15.033}, "sites": [["Sc", "4c", 0, 0.5, 0], ["Sc", "4e", 0, 0, 0.157], ["Sb", "4e", 0, 0, 0.3543], ["N", "2a", 0, 0, 0]]}}, "values": {"formation_energy_eV_per_atom": -1.283, "energy_above_hull_meV_per_atom": 55, "cohesive_energy_eV_per_atom": 5.0, "band_gap_eV": 0.0, "states_at_fermi_level_per_eV_per_atom": 0.76, "unenhanced_sommerfeld_coefficient_mJ_per_K2_per_mol_of_atoms": 1.79, "density_g_per_cm3": 5.16, "volume_Å3_per_atom": 20.1, "magnetic_order": "ferromagnetic", "kind_of_order_is_decided_in_this_method": false, "net_moment_μB_per_formula_unit": 1.24, "formation_energy_with_spin_orbit_eV_per_atom": -1.283, "band_gap_with_spin_orbit_eV": 0.0, "states_at_fermi_level_with_spin_orbit_per_eV_per_atom": 0.75, "dimensions_of_bonding": 3, "is_polar": false, "nearest_neighbours_Å": {"Sc–N": 2.17, "Sc–Sb": 2.96}, "neighbours": {"Sc1": "2 N at 2.17 Å (180° apart), 8 Sc (4 at 3.06 and 4 at 3.20 Å) and 4 Sb at 3.07 Å", "Sc2": "1 N at 2.35 Å, 5 Sb (1 at 2.96 and 4 at 3.07 Å) and 4 Sc at 3.20 Å", "Sb": "9 Sc (1 at 2.96 and 8 at 3.07 Å)", "N": "6 Sc (4 at 2.17 and 2 at 2.35 Å) [NSc₆ octahedron]"}, "lowest_mixture_of_other_formulas": [{"formula": "Sc5Sb3", "space_group": "Pnma", "share_of_atoms": 0.571, "formation_energy_eV_per_atom": -0.973, "structure_is_from": "the Materials Project"}, {"formula": "ScN", "space_group": "Fm-3m", "share_of_atoms": 0.286, "formation_energy_eV_per_atom": -2.18, "structure_is_from": "the Materials Project"}, {"formula": "ScSb", "space_group": "Fm-3m", "share_of_atoms": 0.143, "formation_energy_eV_per_atom": -1.121, "structure_is_from": "the Materials Project"}], "energy_above_that_mixture_meV_per_atom": 55}, "notes_on_the_results": {"notes": ["The magnetic order is undecided, since the lowest states are too close to rank with confidence. DFT often gives a metal weak moments that the real one lacks, so this one's may not be real."]}, "run_times": {"relaxation_and_ground_state": ["The learned potential PET-MAD, first guess at the structure, which DFT may not use (7 atoms): 9 s on 4 vCPUs (AMD EPYC).", "r²SCAN single point, 10 runs: from 6 s (7 atoms, 243 k-points, light settings) to 81 s (14 atoms, 128 k-points, spin-polarised, light settings) on 4 vCPUs (AMD EPYC), summing to 3.5 min.", "r²SCAN single point, 4 runs (14 atoms, spin-polarised, light settings): from 11 s to 25 s (both of those: 128 k-points) on 16 vCPUs (AMD EPYC), summing to 73 s.", "r²SCAN relaxation, 2 runs (7 atoms, 6 steps): 11 s (800 k-points) and 12 s (288 k-points, spin-polarised) on 16 vCPUs (AMD EPYC).", "r²SCAN single point with band energies (7 atoms, 800 k-points, bands at 172 k-points, spin-polarised): 17 s on 16 vCPUs (AMD EPYC).", "r²SCAN single point with density of states (7 atoms, 147 k-points, 1,176-point k-mesh for the density of states, spin-polarised): 10 s on 16 vCPUs (AMD EPYC).", "r²SCAN+SOC single point with density of states (7 atoms, 147 k-points, 1,176-point k-mesh for the density of states): 22 s on 16 vCPUs (AMD EPYC).", "Together these used 53 vCPU-minutes."]}}